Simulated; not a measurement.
{"formula": "Mo3CrGa2C2", "space_group": "P3m1", "property": "optical response and colour of a metal", "method": {"name": "r²SCAN", "program": "dft", "known_error": "In our tests on 21 metals, its reflectance near 633 nm missed the measured one by 4 percentage points in the median, but by 19 to 28 in copper, TiN and AuAl₂, and in an earlier test by 38 in VN."}, "notes": ["The spectrum is that of independent particles, without local fields or spin–orbit coupling. The free electrons' damping isn't calculated, but taken as 0.1 eV. The transitions between bands are smeared by 0.1 eV, and their lifetimes, which would smooth peaks and dips, are left out.", "A reflectance is a flat surface's at normal incidence, and the colour is that of its mirror reflection in daylight. They and ε are means over polarisations. The film is free-standing and has that mean ε, and the sunlight is AM1.5G. The sphere is far smaller than the wavelength, and a value for a range is a mean over photon energy.", "These are the figures of the magnetic order that is given, and can change much with that order. The plasma energy and colour can be far off if the moments are false.", "The lowest plasmon is taken as the first energy at which ε₁ rises through zero with an ε₂ under 2, or under 5 if that zero is sharp. The strongest peak of energy loss can lie far higher. Over 8 eV ε₁ often grazes zero, so the plasmon can be many eV wide, and another zero could have counted. Its energy hasn't been tested against measurement.", "The remaining notes are on the crystal's structure and ground state.", "r²SCAN puts the magnetic metals Cr, Fe and Co too low in energy beside many of their compounds, so one that has been made can seem unstable, most of all where that element is among its competing phases.", "r²SCAN can give a metal moments that are too large, or that the real one lacks, and can choose the wrong order."], "caution": "The crystal's structure or ground state is in some doubt; see the notes after the results.", "structure": {"cell": {"a": 3.029, "c": 13.014}, "sites": [["Mo", "1a", 0, 0, 0], ["Mo", "1a", 0, 0, 0.3229], ["Mo", "1b", "1/3", "2/3", 0.505], ["Cr", "1b", "1/3", "2/3", 0.83], ["Ga", "1a", 0, 0, 0.6688], ["Ga", "1b", "1/3", "2/3", 0.1615], ["C", "1c", "2/3", "1/3", 0.4145], ["C", "1c", "2/3", "1/3", 0.906]], "relaxed_in": "r²SCAN", "starting_structure": "a calculated one from the Open Quantum Materials Database"}, "values": {"unscreened_plasma_energy_of_free_electrons_eV": 3.73, "least_unscreened_plasma_energy_over_polarisations_eV": 1.45, "polarisation_of_plasmon_and_onset": "across c", "lowest_plasmon_eV": 22.25, "interband_onset_eV": null, "reflectance_percent": {"450 nm": 46, "550 nm": 48, "633 nm": 51, "650 nm": 52}, "permittivity_at_633_nm": {"ε1": 3.8, "ε2": 18}, "interband_ε2": {"0.5 eV": 38, "0.75 eV": 34, "1 eV": 34, "1.25 eV": 32, "1.5 eV": 28, "2 eV": 17, "3 eV": 18, "5 eV": 11}, "colour_CIELAB": {"L*": 75, "a*": 1, "b*": 2, "C*": 2}, "sunlight_absorbed_by_an_opaque_piece_percent": 45, "daylight_through_a_10_nm_film_percent": 25, "width_of_hyperbolic_range_eV": 0.16, "absorption_of_a_small_sphere_in_water_um2_per_um3": {"400 to 700 nm": 12, "700 to 1350 nm": 4.3}, "mean_interband_ε2_from_800_to_2500_nm": 33}, "ground_state": {"method": "r²SCAN", "program": "dft", "energy_above_hull_meV_per_atom": 23, "magnetic_order": "ferromagnetic", "kind_of_order_is_decided_in_this_method": false}, "notes_on_the_results": {"notes": ["The free electrons' plasma energy is 3.73 eV (4.5 across c and 1.5 along c). The plasmon is given for light polarised across c, where the crystal conducts best. That polarisation's ε₁ first rises through zero at 0.79 eV, but with an ε₂ of 32 that is too damped to count as a plasmon. The lowest zero that is sharp, or has little loss, is the plasmon at 22.25 eV.", "Up to 8 eV, the mean ε₂ of the transitions between bands has a local peak of 14 at 6.0 eV. For light polarised across c, the ε₂ of the transitions between bands is already over 1 at 0.3 eV, the lowest energy that is looked at, so no onset is given. A clear window, in which it stays under 1 just above the plasmon, is looked for only where the plasmon lies under 5 eV.", "At 633 nm, by axis, ε is −1.1 + 18i across c and 14 + 18i along c. Depending on the polarisation, it reflects 53% across c and 47% along c, a contrast of 6 points.", "The absorption of a small sphere of it in water has no strong, clear peak between 0.5 and 5 eV, but rises to 40 μm² per μm³ by 5 eV. The sphere's plasmon needs ε₁ near −3.5 and a small ε₂.", "From 0.31 eV to 0.47 eV the crystal is hyperbolic: ε₁ is negative for one polarisation and positive for another, and in both larger in size than ε₂. The loss matters least at 0.37 eV, where ε is −105 + 74i across c and 49 + 39i along c. Its lower end is set by the positive ε₁, and just beyond it ε is 39 + 40i along c. Its upper end is set by the positive ε₁, and just beyond it ε is 51 + 53i along c.", "The remaining notes are on the crystal's structure and ground state.", "The magnetic order is undecided, since the lowest states are too close to rank with confidence."]}, "run_times": {"this_property": ["r²SCAN single point with independent-particle optics (8 atoms, 1,024 k-points, 102 bands, k·p interpolation between the k-points, spin-polarised): 51 s on 16 vCPUs (AMD EPYC)."]}}